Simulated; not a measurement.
{"formula": "Cr3NbS8", "space_group": "R-3m", "property": "magnetocrystalline anisotropy and orbital moments", "method": {"name": "r²SCAN with spin–orbit coupling, in the projected form, by second variation, summed by tetrahedra, without the spins' canting", "program": "dft", "known_error": "On 20 ferromagnetic metals in our tests, given their measured structures and orders, it had the measured easy direction for 16 and the anisotropy constant within a factor of two for 10, but another order can reverse its sign. r²SCAN has no unique form for spins that can tilt. On 60 random magnets with small cells, in the DFT code but with smearing, older PAW data and coarser k-meshes, the spin–orbit part in its multicollinear form, which we trust less, differed from the projected form's by a median of 21%, and had the other sign for 6."}, "notes": ["The anisotropy is for 0 K, and includes the dipolar energy. We haven't tested the orbital moments against measurements.", "An element's sites are numbered as they come in the structure.", "The remaining notes are on the crystal's structure and ground state.", "Without a U, r²SCAN can turn an insulating sulfide or selenide with moments into a metal, as r²SCAN did GaV₄S₈ in our tests, though most such metals had no gap in HSE06 either.", "r²SCAN can give a metal moments that are too large, or that the real one lacks, and can choose the wrong order."], "caution": "Some of these results are doubtful; see the notes after them.", "values": {"anisotropy_constant_MJ_per_m3": 0.0032, "anisotropy_energy_meV_per_magnetic_atom": 0.0015, "easy_axis": "c", "direction_is_clear_of_the_k_point_error": false, "spin_magnetisation_T": 0.37, "orbital_moments_μB": {"spins along c": {"Cr": -0.018, "Nb": -0.003, "S1": 0.005, "S2": 0.003}, "spins along a": {"Cr": -0.021, "Nb": -0.002, "S1": 0.003, "S2": 0.002}}}, "structure": {"cell": {"a": 6.913, "c": 16.404}, "sites": [["Cr", "9d", 0.5, 0, 0.5], ["Nb", "3a", 0, 0, 0], ["S", "6c", 0, 0, 0.2451], ["S", "18h", 0.1671, 0.8329, 0.5802]], "relaxed_in": "r²SCAN", "starting_structure": "a calculated one from the Materials Project"}, "ground_state": {"method": "r²SCAN", "program": "dft", "energy_above_hull_meV_per_atom": 111, "magnetic_order": "ferromagnetic"}, "notes_on_the_results": {"notes": ["Spin–orbit coupling is added to the collinear state by second variation. In r²SCAN the spin moments within atomic spheres are Cr 2.52, Nb 0.07, S1 −0.18, S2 −0.13 μB.", "The easy axis comes out as c. Spins at right angles to it, along a, cost 0.0015 meV per magnetic atom more, so K = 0.0032 MJ/m³, to within about 0.0302 from the k-points and how they are summed. K is too near its error, so which direction is easier isn't settled.", "In meV per magnetic atom, the energy along a less that along c is made of +0.0206 from spin–orbit coupling in second variation with smearing, +0.0026 from removing the smearing and −0.0217 from the dipolar fields between the atoms (without a sample's shape). Half the change in each element's spin–orbit energy is Cr −0.0165, Nb +0.0040, S +0.0326. That splits what two elements cause together equally between them, and would add up to the first part if second order were exact.", "Orbital moments are means over a site's atoms, projected on orthogonalised (Löwdin) atomic orbitals, in second variation, and positive where parallel to the atom's spin.", "The anisotropy field 2|K|/M would be 0.0220 T and the hardness 0.17, but no field, magnetic hardness or energy product is given as a value, since K's sign isn't settled.", "The dipolar part is summed over the spin density of the run without spin–orbit coupling. It leaves out each atom's field on itself, taking an atom to be all the points that lie nearest to it. With touching spheres as the atoms, it would be −0.0206 meV per magnetic atom, in place of −0.0217.", "In its projected form, r²SCAN sees the spin density only along the direction that is being tested, so a tilt of the spins away from that direction has no exchange field. Symmetry lets the spins cant when they lie along some of these directions. The projected form leaves out the energy of that canting, which can exceed the whole anisotropy, and reverse its sign.", "The finest k-mesh has 1,728 points. The directions' energies are summed on it by tetrahedra, which have no smearing but converge more slowly with the k-mesh. The density, the spin and orbital moments and the elements' shares have a Gaussian smearing of 0.1 eV. The PAW data and the cutoff, of 528 eV, are the defaults of the DFT code."]}, "run_times": {"this_property": ["r²SCAN single point (12 atoms, 6×6×6 k-mesh, spin-polarised): 28 s on 4 vCPUs (Intel Xeon).", "NumPy and SciPy, dipolar sum over the spin density: 11 s on 4 vCPUs (Intel Xeon).", "r²SCAN single point with force-theorem magnetic anisotropy, continued from the converged state (12 atoms, 6×6×6 k-mesh, 12×12×12 k-mesh for the non-self-consistent bands, spin-polarised): 3.6 min on 4 vCPUs (Intel Xeon).", "Together these used 17 vCPU-minutes."]}}